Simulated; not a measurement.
{"formula": "Sc6Ru5Ir", "space_group": "Immm", "property": "plasma frequency and Fermi velocity", "method": {"name": "r²SCAN", "program": "The DFT code and BoltzTraP2 26.3.1", "known_error": "In our tests on 28 metals, its plasma frequencies missed the measured ones by 13% in the median and were mostly too high, most of all in the magnets Fe and FeSn, at 1.7 and 2.6 times the measured."}, "notes": ["BoltzTraP2 interpolated the bands from 9786 irreducible k-points. The sums over the Fermi surface are at 300 K, without spin–orbit coupling. The plasma frequency is Drude's, unscreened. All electrons are taken to have one mean free path λ, which isn't calculated. Correlations that make electrons heavier are left out."], "caution": "Some of these results are doubtful; see the notes after them.", "values": {"plasma_frequency_eV": 6.72, "rms_fermi_velocity_1e5_m_per_s": 6.79, "resistivity_times_mean_free_path_1e-16_ohm_m2": 8.05, "lowest_plasma_frequency_eV": 6.48, "highest_plasma_frequency_eV": 7.11, "resistivity_times_mean_free_path_along_best_axis_1e-16_ohm_m2": 7.17, "resistivity_times_mean_free_path_along_worst_axis_1e-16_ohm_m2": 8.59}, "structure": {"cell": {"a": 4.519, "b": 6.388, "c": 13.554}, "sites": [["Sc", "4g", 0, 0.2475, 0], ["Sc", "8l", 0, 0.2513, 0.3325], ["Ru", "2b", 0, 0.5, 0.5], ["Ru", "4i", 0, 0, 0.1671], ["Ru", "4j", 0.5, 0, 0.3343], ["Ir", "2c", 0.5, 0.5, 0]], "relaxed_in": "r²SCAN", "starting_structure": "a calculated one from the Alexandria database"}, "ground_state": {"method": "r²SCAN", "program": "dft", "energy_above_hull_meV_per_atom": 0, "magnetic_order": "none"}, "notes_on_the_results": {"notes": ["The plasma frequency is 7.11 eV along b, 6.56 along a and 6.48 along c, with a root mean square of 6.72. On their own k-mesh, these sums have 0.61 states per eV and atom at the Fermi level.", "The resistivity times λ is 7.17 × 10⁻¹⁶ Ω m² along b, 8.57 along a and 8.59 along c, with a harmonic mean of 8.05.", "These figures aren't quite converged: between the two densest k-meshes that were used, the lowest, the middle and the highest plasma frequency differ by 0.30, 0.32 and 0.08 eV, and their root mean square by 3%."]}, "run_times": {"this_property": ["r²SCAN single point with band energies, 22 runs (12 atoms, 240 k-points): from 11 s (bands at 77 k-points) to 45 s (bands at 1,102 k-points) on 16 vCPUs, summing to 11 min.", "BoltzTraP2, band interpolation and Boltzmann transport, 4 runs (12 atoms): from 8 s (9 bands, 77 irreducible k-points) to 21 s (10 bands, 1,178 irreducible k-points) on 4 vCPUs (AMD EPYC), summing to 53 s.", "BoltzTraP2, band interpolation and Boltzmann transport, 2 runs (12 atoms, 10 bands): 1.7 min (3,306 irreducible k-points) and 5.8 min (9,786 irreducible k-points) on 32 vCPUs.", "Together these used 7.0 vCPU-hours."]}}